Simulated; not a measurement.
{"material": "amorphous SiO₂/largely crystalline HfO₂ with an oxide layer of 75% Mg and 25% Ca", "family": "dipole layers between amorphous silica and largely crystalline hafnia", "design": {"dopant": "Mg", "codopant": "Ca", "share": 25}, "added_cations_1e14_per_cm2": {"Ca": 1.81, "Mg": 5.44}, "method": "Learned potentials made this structure. NEP89 quenched the two films, and PET-MAD relaxed them, and then, with every mass set to 25 u, melted the middle of the stack at 5000 K, held it at 3200 K for 4.5 ps, cooled it to 1400 K in 9 ps and then to 100 K, and relaxed it. r²SCAN at 500 eV (PAW, Γ point, dipole correction) then relaxed it for up to 12 steps, towards 0.12 eV/Å. Atoms tagged 0 stayed where the potentials put them, and those tagged 2 moved as one body. The undoped stacks' and crystalline oxides' values were calculated beforehand in the DFT code, with the same PAW files. A threshold shift is the vacuum step of a blank, which is the same stack with a layer of HfO₂, less this stack's.", "check_against_measurements": "This method missed its check: for six elements, differences between mean shifts were 0.32 V off, where 0.25 was allowed and predicting no change gives 0.44. That supports a large change's direction, and not its size. The other quantities are unchecked. No measured shift was compared for Ca.", "limits": "There is no silicon channel, gate metal or fixed charge, and the layer was put at the interface by hand. The potentials have no explicit long-range electrostatics. PET-MAD's energies favour large dipoles more than r²SCAN's do, so it probably exaggerates differences between layers. The slab's free faces can set its gap. The melt's height is fixed by an assumed volume for each oxide, which the added thickness mostly repeats.", "note": "This is one small glass. Its step scatters from glass to glass by 0.6 to 1.2 V, depending on the layer, so only the mean of many is a prediction. A state's shares are as the DFT code divides it among the atoms, and another division would give other shares.", "zero_of_the_shifts": "The blank only adds HfO₂ to HfO₂, which should shift nothing, yet its vacuum step lies 0.26 ± 0.05 V from that of the stack with no layer, for an unknown cause. So the zero of these shifts is unsure by about that much, and those from the blank were mostly more negative than the measured ones.", "threshold_shift_of_all_cells_V": {"mean": -0.391, "standard_error": 0.074, "cells": 128, "mean_from_the_stack_with_no_layer": -0.126}, "r2SCAN": {"vacuum_step_hafnia_less_silica_eV": -1.196, "slab_gap_eV": 4.144, "highest_filled_state_shares": {"Si": 0.04, "O": 0.94, "Hf": 0.0, "Mg": 0.02, "Ca": 0.0}, "lowest_empty_state_shares": {"Si": 0.0, "O": 0.4, "Hf": 0.6, "Mg": 0.0, "Ca": 0.0}, "threshold_shift_V": -0.886, "largest_force_left_eV_per_angstrom": 0.113, "dopants": {"Ca": {"effective_coordination_number": 5.28, "oxygen_bond_angstrom": 2.354, "share_of_its_oxygens_on_Si": 0.5, "share_of_its_oxygens_on_Hf": 0.75}, "Mg": {"effective_coordination_number": 4.02, "oxygen_bond_angstrom": 2.006, "share_of_its_oxygens_on_Si": 0.64, "share_of_its_oxygens_on_Hf": 0.6}}, "Si_O_Si_bridges": 38, "oxygens_on_one_Si": 20, "O_O_bonds": 0}, "structure_from_the_learned_potentials": {"cell_angstrom": [10.5, 10.5, 28.0], "elements": "Si Si Si O O Si O Si O O O O O Si O Si O Si O O O Si O O Si O O O O O Si Si Si O Si Si O Si O O O O Si O Si O O O O O Si Si O O O Si Si O O O Si O O Si O O O O O O O O Hf O O O Hf O O O O O O O O O O O Hf Hf O O O O Hf O Hf Hf Hf Hf Hf O O O O Hf O Hf O Hf Hf O O O O Hf O O Hf O Hf Hf Hf O O Hf Hf O Hf Hf O O O O Hf O O O O O O O O O Mg Ca O O Mg O O O O Ca Mg Mg O O Mg Mg", "tags": "1000001001111010101000100000111111001100000110100011111111101111011010001222122122122221111112211121212112121222112111222112211122122121112212211111111111111111", "positions_angstrom": [[2.508, 4.576, 15.147], [4.351, 6.326, 8.747], [2.448, 8.462, 7.898], [2.838, 4.144, 6.058], [7.627, 9.33, 5.2], [5.653, 1.527, 7.647], [3.103, 0.246, 10.618], [7.677, 0.293, 5.894], [6.146, 0.677, 6.328], [7.334, 1.77, 11.82], [10.14, 8.786, 13.836], [3.995, 6.279, 10.306], [4.853, 9.379, 13.652], [7.079, 5.138, 6.0], [9.372, 0.158, 12.1], [1.261, 4.443, 6.308], [3.785, 5.417, 12.614], [0.442, 7.311, 6.248], [5.096, 0.94, 9.066], [1.574, 8.473, 6.514], [0.241, 3.421, 5.506], [9.214, 2.897, 5.823], [1.952, 7.263, 11.949], [8.537, 1.519, 5.164], [8.112, 7.9, 5.83], [5.745, 7.101, 8.588], [7.882, 7.853, 7.451], [10.353, 6.924, 7.699], [9.314, 4.747, 9.308], [9.804, 2.729, 11.712], [1.067, 7.602, 10.598], [8.862, 1.483, 11.316], [9.473, 9.07, 12.398], [0.735, 6.126, 10.02], [7.291, 6.694, 8.44], [4.309, 4.074, 6.736], [7.904, 8.409, 12.188], [7.719, 6.855, 11.55], [3.362, 9.729, 8.246], [4.557, 2.524, 7.049], [8.149, 4.062, 5.439], [8.451, 0.153, 7.312], [8.473, 1.536, 8.181], [10.28, 8.394, 11.16], [4.187, 10.13, 9.602], [7.405, 5.312, 7.592], [1.636, 8.416, 9.339], [3.285, 7.091, 7.812], [7.002, 2.208, 8.25], [9.685, 7.836, 5.396], [3.917, 10.462, 14.339], [2.211, 5.835, 12.692], [7.866, 6.872, 9.944], [9.996, 3.897, 14.292], [6.928, 3.757, 16.756], [9.569, 2.606, 15.141], [3.264, 1.243, 11.874], [8.89, 1.235, 9.709], [2.208, 2.396, 11.594], [4.376, 4.826, 8.171], [4.914, 5.513, 11.429], [6.14, 3.865, 13.881], [4.816, 1.687, 12.117], [0.007, 5.537, 8.656], [0.984, 4.418, 7.927], [5.147, 9.15, 10.359], [2.763, 0.495, 13.251], [9.368, 2.627, 7.421], [8.766, 5.903, 12.264], [7.318, 6.586, 5.266], [1.026, 5.926, 5.67], [5.529, 4.662, 5.811], [1.089, 10.053, 18.625], [3.72, 6.401, 21.014], [6.207, 1.154, 22.773], [3.72, 9.9, 21.016], [6.17, 2.931, 18.614], [6.249, 6.401, 20.816], [1.002, 6.397, 20.837], [5.001, 4.729, 19.208], [6.206, 4.652, 22.77], [3.407, 1.147, 22.834], [10.374, 6.337, 16.972], [8.647, 8.149, 22.836], [0.961, 4.647, 22.793], [6.207, 8.157, 22.766], [8.976, 2.894, 21.022], [8.094, 1.91, 14.882], [6.196, 5.019, 15.495], [3.858, 0.846, 17.253], [8.038, 9.386, 17.892], [10.187, 4.64, 19.012], [4.461, 2.873, 17.384], [6.249, 9.908, 20.812], [2.258, 6.398, 22.417], [5.247, 9.859, 17.092], [1.06, 6.267, 18.628], [8.762, 4.938, 17.399], [10.094, 1.146, 21.316], [6.415, 10.021, 18.692], [7.5, 9.899, 22.401], [2.943, 9.677, 18.278], [1.003, 9.899, 20.836], [7.521, 4.503, 18.979], [2.228, 4.447, 19.037], [2.258, 2.896, 22.416], [8.142, 6.753, 18.082], [10.091, 4.646, 21.319], [4.904, 1.11, 19.147], [7.499, 6.398, 22.403], [2.258, 9.898, 22.417], [8.976, 9.897, 21.02], [5.376, 8.122, 19.168], [1.976, 1.466, 17.772], [6.251, 2.897, 20.814], [0.905, 2.973, 18.517], [1.066, 4.764, 12.259], [7.335, 1.371, 18.451], [7.499, 2.895, 22.402], [3.407, 8.148, 22.833], [4.838, 4.65, 21.297], [0.949, 2.806, 13.052], [3.682, 4.857, 17.637], [1.004, 2.892, 20.834], [3.722, 2.899, 21.018], [6.418, 6.328, 18.813], [6.336, 2.006, 13.711], [2.439, 3.287, 14.237], [4.837, 8.152, 21.295], [4.839, 1.15, 21.296], [0.204, 8.141, 19.11], [0.962, 8.149, 22.794], [8.645, 4.645, 22.834], [0.17, 1.478, 14.627], [10.092, 8.148, 21.319], [5.383, 6.248, 17.081], [10.361, 1.215, 19.146], [0.156, 9.7, 16.864], [0.963, 1.15, 22.794], [8.649, 1.145, 22.835], [2.812, 6.746, 17.84], [8.977, 6.398, 21.024], [3.406, 4.65, 22.832], [4.883, 1.197, 14.916], [0.87, 10.087, 15.021], [9.897, 6.218, 14.357], [2.909, 10.161, 15.59], [1.893, 5.908, 14.333], [5.878, 2.391, 10.57], [8.018, 5.776, 15.536], [1.863, 4.301, 16.615], [6.086, 6.652, 11.945], [4.037, 4.95, 15.532], [8.922, 0.737, 17.147], [9.425, 8.116, 17.507], [9.849, 4.684, 11.152], [5.641, 4.245, 10.874], [9.762, 2.968, 16.783], [4.106, 8.229, 17.597], [5.648, 8.679, 12.106]]}, "structure_after_r2SCAN": {"cell_angstrom": [10.5, 10.5, 28.0], "elements": "Si Si Si O O Si O Si O O O O O Si O Si O Si O O O Si O O Si O O O O O Si Si Si O Si Si O Si O O O O Si O Si O O O O O Si Si O O O Si Si O O O Si O O Si O O O O O O O O Hf O O O Hf O O O O O O O O O O O Hf Hf O O O O Hf O Hf Hf Hf Hf Hf O O O O Hf O Hf O Hf Hf O O O O Hf O O Hf O Hf Hf Hf O O Hf Hf O Hf Hf O O O O Hf O O O O O O O O O Mg Ca O O Mg O O O O Ca Mg Mg O O Mg Mg", "tags": "1000001001111010101000100000111111001100000110100011111111101111011010001222122122122221111112211121212112121222112111222112211122122121112212211111111111111111", "positions_angstrom": [[2.332, 4.608, 15.097], [4.351, 6.326, 8.747], [2.448, 8.462, 7.898], [2.838, 4.144, 6.058], [7.627, 9.33, 5.2], [5.653, 1.527, 7.647], [3.056, 0.261, 10.574], [7.677, 0.293, 5.894], [6.146, 0.677, 6.328], [7.255, 1.801, 11.767], [10.033, 8.803, 13.815], [3.961, 6.305, 10.296], [4.652, 9.373, 13.649], [7.079, 5.138, 6.0], [9.296, 0.188, 12.101], [1.261, 4.443, 6.308], [3.709, 5.454, 12.598], [0.442, 7.311, 6.248], [5.081, 0.956, 9.061], [1.574, 8.473, 6.514], [0.241, 3.421, 5.506], [9.214, 2.897, 5.823], [1.889, 7.299, 11.926], [8.537, 1.519, 5.164], [8.112, 7.9, 5.83], [5.745, 7.101, 8.588], [7.882, 7.853, 7.451], [10.353, 6.924, 7.699], [9.294, 4.758, 9.291], [9.717, 2.756, 11.688], [1.011, 7.636, 10.575], [8.79, 1.503, 11.301], [9.396, 9.094, 12.367], [0.698, 6.156, 10.01], [7.291, 6.694, 8.44], [4.309, 4.074, 6.736], [7.831, 8.444, 12.162], [7.652, 6.885, 11.55], [3.362, 9.729, 8.246], [4.557, 2.524, 7.049], [8.149, 4.062, 5.439], [8.451, 0.153, 7.312], [8.473, 1.536, 8.181], [10.222, 8.44, 11.129], [4.171, 10.147, 9.597], [7.405, 5.312, 7.592], [1.612, 8.435, 9.322], [3.285, 7.091, 7.812], [7.002, 2.208, 8.25], [9.685, 7.836, 5.396], [3.769, 10.532, 14.292], [2.125, 5.856, 12.643], [7.842, 6.881, 9.95], [9.917, 3.962, 14.208], [6.675, 3.835, 16.692], [9.44, 2.691, 15.059], [3.182, 1.302, 11.791], [8.876, 1.222, 9.703], [2.116, 2.44, 11.486], [4.376, 4.826, 8.171], [4.858, 5.543, 11.435], [5.976, 3.951, 13.814], [4.729, 1.753, 12.03], [0.001, 5.537, 8.653], [0.984, 4.418, 7.927], [5.129, 9.176, 10.363], [2.656, 0.591, 13.174], [9.368, 2.627, 7.421], [8.705, 5.947, 12.272], [7.318, 6.586, 5.266], [1.026, 5.926, 5.67], [5.529, 4.662, 5.811], [0.807, 10.173, 18.574], [3.444, 6.514, 20.954], [5.931, 1.267, 22.713], [3.444, 10.013, 20.956], [5.912, 3.037, 18.558], [5.974, 6.514, 20.757], [0.726, 6.51, 20.778], [4.747, 4.849, 19.153], [5.93, 4.765, 22.711], [3.132, 1.26, 22.774], [10.149, 6.436, 16.894], [8.371, 8.262, 22.777], [0.686, 4.76, 22.734], [5.931, 8.27, 22.707], [8.7, 3.007, 20.962], [7.96, 2.009, 14.798], [5.985, 5.11, 15.429], [3.582, 0.955, 17.231], [7.757, 9.488, 17.812], [9.929, 4.749, 18.946], [4.196, 2.974, 17.349], [5.973, 10.021, 20.753], [1.983, 6.511, 22.357], [4.981, 9.981, 17.038], [0.802, 6.384, 18.571], [8.508, 5.029, 17.348], [9.818, 1.258, 21.257], [6.148, 10.127, 18.634], [7.224, 10.012, 22.341], [2.664, 9.789, 18.23], [0.728, 10.012, 20.776], [7.258, 4.608, 18.911], [1.971, 4.575, 18.976], [1.982, 3.009, 22.357], [7.91, 6.843, 18.034], [9.815, 4.758, 21.259], [4.635, 1.21, 19.096], [7.224, 6.511, 22.344], [1.983, 10.011, 22.358], [8.7, 10.01, 20.96], [5.111, 8.233, 19.1], [1.704, 1.572, 17.731], [5.975, 3.01, 20.754], [0.657, 3.086, 18.472], [1.022, 4.758, 12.19], [7.071, 1.476, 18.407], [7.223, 3.008, 22.343], [3.131, 8.261, 22.773], [4.562, 4.763, 21.238], [0.881, 2.801, 12.986], [3.439, 4.973, 17.59], [0.728, 3.005, 20.775], [3.446, 3.012, 20.958], [6.171, 6.446, 18.754], [6.201, 2.098, 13.63], [2.337, 3.31, 14.195], [4.561, 8.265, 21.235], [4.563, 1.263, 21.237], [-0.067, 8.251, 19.044], [0.687, 8.262, 22.734], [8.37, 4.758, 22.775], [0.036, 1.543, 14.577], [9.816, 8.261, 21.259], [5.163, 6.345, 17.02], [10.084, 1.33, 19.088], [-0.111, 9.816, 16.815], [0.687, 1.263, 22.734], [8.373, 1.258, 22.776], [2.55, 6.857, 17.768], [8.701, 6.51, 20.965], [3.13, 4.762, 22.772], [4.776, 1.253, 14.801], [0.672, 10.149, 15.008], [9.773, 6.283, 14.392], [2.713, 10.298, 15.525], [1.756, 5.941, 14.269], [5.83, 2.45, 10.513], [7.819, 5.843, 15.487], [1.646, 4.359, 16.543], [6.024, 6.686, 11.953], [3.844, 5.013, 15.5], [8.641, 0.862, 17.076], [9.158, 8.222, 17.429], [9.778, 4.713, 11.154], [5.612, 4.298, 10.86], [9.558, 3.073, 16.704], [3.831, 8.348, 17.533], [5.553, 8.705, 12.134]]}, "run_times": ["melt and quench of 2 cells with the learned potential PET-MAD, 64 runs (160 atoms): 2,763 to 6,867 s each on 4 vCPUs (AMD EPYC).", "r²SCAN relaxation, 128 runs (160 atoms): 96 to 1,149 s each on 16 vCPUs (AMD EPYC, Intel Xeon).", "HSE06 single point, 4 runs (160 atoms): 396 to 776 s each on 16 vCPUs (AMD EPYC, Intel Xeon)."]}